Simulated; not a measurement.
{"formula": "Fe3Rh4Ir", "space_group": "Pmma", "property": "magnetic ground state among collinear orders", "method": {"name": "r²SCAN", "program": "dft", "known_error": "On metals of V to Ni other than oxides and halides in our tests, it told rightly whether a magnet has a net moment or is an antiferromagnet in 82 of 96, made strong magnets' net moments 14% too large on average, and gave moments to 13 of 22 that have no magnetic order. Its competing phases and elements may have used any of our builds. Put on one zero, their energies agreed within 0.13 meV per atom in nine of ten, but about one magnetic run in fifty ended in another state."}, "notes": ["The moments are spins alone, and a site's is that within a sphere whose radius is about 0.4 of its atom's shortest bond.", "A label such as Fe1 counts that element's sites, in the structure's order.", "The values with spin–orbit coupling rest on a further run, with no atom moved and the spins started along c. All the others leave it out.", "r²SCAN puts the magnetic metals Cr, Fe and Co too low in energy beside many of their compounds, so one that has been made can seem unstable, most of all where that element is among its competing phases.", "Plain r²SCAN's moments in the antiferromagnetic metals that we tested were about right where the measured ones are large, but 1 to 2 μB too high where those are about 2 μB or less. Plain r²SCAN also gives moments, small or large, to many metals that have no magnetic order."], "caution": "Some of these results are doubtful; see the notes after them.", "structure": {"cell": {"a": 8.708, "b": 5.393, "c": 4.55}, "sites": [["Fe", "2a", 0, 0, 0], ["Fe", "2e", 0.25, 0, 0.3644], ["Fe", "2f", 0.25, 0.5, 0.3473], ["Rh", "4h", 0, 0.2489, 0.5], ["Rh", "4k", 0.25, 0.2475, 0.8576], ["Ir", "2b", 0, 0.5, 0]], "relaxed_in": "r²SCAN", "starting_structure": "a calculated one from the Alexandria database"}, "values": {"magnetic_order": "antiferromagnetic", "kind_of_order_is_decided_in_this_method": true, "net_moment_μB_per_formula_unit": 0.0, "site_moments_μB": {"Fe1": [3.16, -3.16], "Fe2": [3.32, -3.32], "Fe3": [3.31, -3.31], "Rh2": [0.06, -0.06], "Ir": [0.06, -0.06]}, "with_spin_orbit": {"sizes_of_spin_moments_μB": {"Fe": {"from": 3.16, "to": 3.31}}}, "without_it_on_the_same_k_points": {"sizes_of_spin_moments_μB": {"Fe": {"from": 3.16, "to": 3.32}}}, "list_of_orders": [{"order": "the ground state's order (spins opposed in none of the Fe2–Fe3 pairs at 2.72 Å, all of the Fe1–Fe2 pairs at 2.75 Å and none at 3.61 Å)", "energy_meV_per_magnetic_atom": -63}, {"order": "spins opposed in all of the Fe2–Fe3 pairs at 2.72 Å, none of the Fe1–Fe2 pairs at 2.75 Å and none at 3.61 Å", "energy_meV_per_magnetic_atom": -37}, {"order": "spins opposed in all of the Fe2–Fe3 pairs at 2.72 Å, half of the Fe1–Fe2 pairs at 2.75 Å and half at 3.61 Å", "energy_meV_per_magnetic_atom": -32}, {"order": "parallel spins", "energy_meV_per_magnetic_atom": 0}]}, "ground_state": {"method": "r²SCAN", "program": "dft", "energy_above_hull_meV_per_atom": 78}, "notes_on_the_results": {"notes": ["By their coarse meshes of k-points, the list's energies can be several meV off.", "Spins are parallel out to 2.70 Å, and opposed in all of the Fe1–Fe2 pairs at 2.74 Å and in none at 3.62 Å. The spins form alternating (001) layers, 1.3 to 1.6 Å apart.", "This is the lowest state found from 36 collinear starts. The list's distances and energies, per Fe, are from rougher runs with fewer k-points, on the structure relaxed from parallel spins. With the two compared states relaxed and with the full k-points, this state lies 66 meV per Fe below parallel spins. The list leaves out further states, from −28 up."]}}